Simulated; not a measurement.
{"formula": "InSnSe", "space_group": "I4/mmm", "property": "relaxed structure and formation energy", "method": {"name": "r²SCAN+rVV10", "program": "dft"}, "notes": ["A learned potential took the relaxation's first steps, and DFT finished it. No distortion of lower symmetry was looked for, except any that an order of spins or orbitals brings, so the crystal may be unstable against one.", "The values with spin–orbit coupling rest on a further run, with no atom moved. All the others leave it out.", "The hull is built from a list of measured and predicted phases of these elements, in the same method. Most of those were relaxed by a learned potential and then loosely by DFT, which in a few left the potential's cell as it was.", "The states at the Fermi level are averaged over about 0.1 eV.", "A label such as Sn1 counts that element's sites, in the structure's order.", "The formation energy is relative to fcc In, grey Sn and trigonal Se.", "Our list of phases has no other structure of this formula, so none was compared."], "structure": {"cell": {"a": 4.225, "c": 17.394}, "sites": [["In", "4e", 0, 0, 0.1685], ["Sn", "2a", 0, 0, 0], ["Sn", "2b", 0, 0, 0.5], ["Se", "4e", 0, 0, 0.3278]], "relaxed_in": "r²SCAN+rVV10", "before_relaxation": {"source": "a calculated one from the Alexandria database", "space_group": "I4/mmm", "cell": {"a": 4.281, "c": 17.709}, "sites": [["In", "4e", 0, 0, 0.1692], ["Sn", "2a", 0, 0, 0], ["Sn", "2b", 0, 0, 0.5], ["Se", "4e", 0, 0, 0.3287]]}}, "values": {"formation_energy_eV_per_atom": -0.366, "energy_above_hull_meV_per_atom": 82, "cohesive_energy_eV_per_atom": 3.3, "band_gap_eV": 0.0, "states_at_fermi_level_per_eV_per_atom": 0.3, "unenhanced_sommerfeld_coefficient_mJ_per_K2_per_mol_of_atoms": 0.71, "density_g_per_cm3": 6.68, "volume_Å3_per_atom": 25.88, "magnetic_order": "none", "formation_energy_with_spin_orbit_eV_per_atom": -0.363, "band_gap_with_spin_orbit_eV": 0.0, "states_at_fermi_level_with_spin_orbit_per_eV_per_atom": 0.3, "dimensions_of_bonding": 3, "is_polar": false, "nearest_neighbours_Å": {"In–Se": 2.77, "In–Sn": 2.93, "Sn–Sn": 2.99}, "neighbours": {"In": "5 Se (1 at 2.77 and 4 at 2.99 Å) and 1 Sn at 2.93 Å", "Sn1": "2 In at 2.93 Å and 4 Sn at 2.99 Å", "Sn2": "4 Sn at 2.99 Å and 2 Se at 3.00 Å", "Se": "5 In (1 at 2.77 and 4 at 2.99 Å) and 1 Sn at 3.00 Å [SeIn₅Sn octahedron]"}, "lowest_mixture_of_other_formulas": [{"formula": "In4SnSe4", "space_group": "Pa-3", "share_of_atoms": 0.75, "formation_energy_eV_per_atom": -0.598, "structure_is_from": "the Materials Project"}, {"formula": "Sn", "share_of_atoms": 0.25}], "energy_above_that_mixture_meV_per_atom": 82}, "notes_on_the_results": {"notes": ["Through its 5 Se, In shares edges with 8 In, and corners with 4 In (In–Se–In 178°). That count leaves out Sn.", "No moments survive from a start with parallel spins."], "on_the_method": {"known_error": "On compounds with a large volume per atom in our tests, it missed measured formation enthalpies by 0.06 eV per atom and volumes by 1.7% on average. Its competing phases and elements may have used any of our builds. Put on one zero, their energies agreed within 0.13 meV per atom in nine of ten, but about one magnetic run in fifty ended in another state."}}, "run_times": {"relaxation_and_ground_state": ["The learned potential PET-MAD, first guess at the structure, which DFT may not use (6 atoms): 15 s on 4 vCPUs (Intel Xeon).", "r²SCAN+rVV10 single point, 4 runs (6 atoms): from 4 s (243 k-points, light settings) to 8 s (576 k-points) on 4 vCPUs (AMD EPYC), summing to 25 s.", "r²SCAN+rVV10 relaxation (6 atoms, 243 k-points, 6 steps): 11 s on 4 vCPUs (AMD EPYC).", "r²SCAN+rVV10 relaxation (6 atoms, 576 k-points, 4 steps): 13 s on 16 vCPUs (Intel Xeon).", "r²SCAN+rVV10 single point with band energies (6 atoms, 400 k-points, bands at 157 k-points): 6 s on 16 vCPUs (AMD EPYC).", "r²SCAN+rVV10 single point with density of states (6 atoms, 147 k-points, 1,176-point k-mesh for the density of states): 9 s on 4 vCPUs (AMD EPYC).", "r²SCAN+rVV10+SOC single point with density of states (6 atoms, 147 k-points, 1,176-point k-mesh for the density of states): 22 s on 16 vCPUs (Intel Xeon).", "Together these used 15 vCPU-minutes."]}}